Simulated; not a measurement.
{"formula": "Li3Mg2USe6", "space_group": "C2/m", "property": "band gap", "method": {"name": "HSE06, without phonons or spin–orbit coupling", "program": "dft", "known_error": "We have no test on such magnets, and in our tests on four magnetic dioxides of actinides HSE06 missed the measured gap by 0.3 eV on average."}, "notes": ["Whether the gap is direct is judged in the zone of the magnetic cell, which is twice as large as the crystal's primitive cell and folds its bands.", "Spin–orbit coupling, which is left out, splits a partly filled f shell, and may change this gap markedly.", "The remaining notes are on the crystal's structure and ground state.", "A partly filled 5f shell has several states in r²SCAN, and a calculation can end in one that is up to 0.1 eV per atom above the lowest, with another gap and another ranking of the magnetic orders.", "The ground state's moments on uranium are the spins alone, without the orbital moments that spin–orbit coupling brings. The real moments on uranium, and their order, may be quite different, or they may vanish.", "r²SCAN puts the filled 5f levels of uranium too high and the empty ones too low, so the real gap may be much wider than r²SCAN's.", "r²SCAN can choose the wrong magnetic order, or give one to a crystal that really has none."], "caution": "The crystal's structure or ground state is in some doubt; see the notes after the results.", "values": {"band_gap_eV": 2.11, "gap_type": "indirect", "least_direct_gap_eV": 2.15, "band_gap_with_spin_orbit_eV": null}, "structure": {"cell": {"a": 6.763, "b": 11.713, "c": 6.827, "beta": 109.25}, "sites": [["Li", "2a", 0, 0, 0], ["Li", "4g", 0, 0.3373, 0], ["Mg", "4h", 0, 0.1672, 0.5], ["U", "2d", 0, 0.5, 0.5], ["Se", "4i", 0.2467, 0, 0.7432], ["Se", "8j", 0.2481, 0.3331, 0.7456]], "relaxed_in": "r²SCAN", "starting_structure": "a calculated one from the Alexandria database"}, "ground_state": {"method": "r²SCAN", "program": "dft", "energy_above_hull_meV_per_atom": 0, "band_gap_eV": 1.46, "band_gap_with_spin_orbit_eV": 1.25, "magnetic_order": "antiferromagnetic"}, "notes_on_the_results": {"notes": ["HSE06 with spin–orbit coupling isn't set up here for magnets. The change that the coupling makes in r²SCAN would leave a gap of 1.91 eV, but what it does to this partly filled shell there needn't hold in HSE06.", "The remaining notes are on the crystal's structure and ground state.", "The ground state's band edges weren't searched for again with spin–orbit coupling, so its gap with that may be too wide."]}, "run_times": {"this_property": ["HSE06 single point with band energies, 2 runs (24 atoms, 18 k-points, bands at 8 k-points, spin-polarised): 6.3 to 15 min each on 32 vCPUs.", "PBEsol+U single point, 2 runs (24 atoms, 9 k-points, spin-polarised): 20 s to 2.0 min each on 4 vCPUs (Intel Xeon).", "PBEsol+U single point (24 atoms, 9 k-points, spin-polarised): 47 s on 16 vCPUs (AMD EPYC).", "PBEsol+U search for the lowest filling of the orbitals (24 atoms, 9 k-points, spin-polarised, light settings): 5.8 min on 4 vCPUs (Intel Xeon).", "Together these used 12 vCPU-hours."]}}